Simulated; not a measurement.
{"formula": "BiOBr", "space_group": "P4/nmm", "property": "the gap in a hybrid made for molecules, with unscreened exchange at long range", "method": {"name": "a long-range corrected hybrid, starting from the crystal as relaxed in r²SCAN+rVV10", "program": "dft", "settings": {"hybrid": "LC-wPBE"}, "run_in": "LC-ωPBE", "as_run": ["The DFT code calculated the crystal as relaxed in r²SCAN+rVV10, with no atom moved, in LC-ωPBE, which has no exact exchange at short range and 100% at long range, on PBE."], "in_general": "CAM-B3LYP (Yanai et al., 2004) and LC-ωPBE (Vydrov and Scuseria, 2006) lack a crystal's screening. Spin–orbit coupling and zero-point motion are left out. Allowing for those, in our tests CAM-B3LYP's gaps were 1 to 3 eV too wide in semiconductors and main-group oxides, and LC-ωPBE's 4 to 5, reaching 5 and 7 with partly filled d shells. CAM-B3LYP was within about 1 eV in alkali halides and alkaline-earth fluorides. The DFT code gives the levels and the moments. Our own scripts find the band edges, taking levels between the k-mesh's points from a like hybrid of shorter range.", "caveats": ["Spin–orbit coupling, which is left out, may narrow this gap. In our tests on 266 insulators with bismuth, pooled over methods from PBE and r²SCAN to hybrids and G₀W₀, it took 0.45 eV off the gap in the median, and up to 1.7."]}, "notes": ["The DFT code calculated the crystal as relaxed in r²SCAN+rVV10, with no atom moved, in LC-ωPBE, which has no exact exchange at short range and 100% at long range, on PBE."], "values": {"band_gap_by_LC-ωPBE_in_eV": 7.66}, "structure": {"origin_choice": 2, "cell": {"a": 3.919, "c": 8.161}, "sites": [["Bi", "2c", 0.25, 0.25, 0.1525], ["O", "2a", 0.75, 0.25, 0], ["Br", "2c", 0.25, 0.25, 0.6576]], "relaxed_in": "r²SCAN+rVV10", "starting_structure": "a measured one from the Crystallography Open Database"}, "notes_on_the_results": {"notes": ["Band gap (LC-ωPBE): 7.66 eV, indirect, from a point near k = (0.4, 0, 0.5) to Z. The least direct gap is 8.05 eV, at Z. Spin–orbit coupling, which is left out, may narrow this gap. In our tests on 266 insulators with bismuth, pooled over methods from PBE and r²SCAN to hybrids and G₀W₀, it took 0.45 eV off the gap in the median, and up to 1.7. r²SCAN+rVV10's own gap is 2.51 eV, and its least direct gap is 2.74 eV. Here k is in the reciprocal axes of the conventional cell."]}, "run_times": {"this_calculation": ["LC-ωPBE single point (6 atoms, 64 k-points): 8 s on 16 vCPUs (AMD EPYC).", "The DFT code, double-range-separated hybrid single point with band energies (6 atoms, 64 k-points, bands at 2 k-points): 11 s on 16 vCPUs (AMD EPYC).", "Together these used 5.1 vCPU-minutes."]}}